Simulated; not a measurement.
{"formula": "CePtAl2", "space_group": "Cmcm", "property": "electric field gradients and quadrupole couplings", "method": {"name": "r²SCAN", "program": "dft", "known_error": "These runs use the DFT code's usual PAW data, as the ground state did."}, "notes": ["The gradients are for atoms at rest. Vzz is the tensor's principal value of largest size. A coupling is the size of eQVzz/h, for the isotope's tabulated quadrupole moment Q (Stone, IAEA, INDC(NDS)-0833, 2021).", "Spin–orbit coupling is left out, which can move the gradients at and beside Ce and Pt. In our tests it moved some heavy elements' by next to nothing, and Bi's in Bi₂Se₃ by over half.", "We haven't compared a gradient at Pt with measurement, so the known error doesn't cover it.", "The gradients are those of the magnetic state, whose order, uneven filling of the orbitals or slight distortion can give a site a gradient or an asymmetry that the structure's symmetry forbids. Where it makes a site's atoms differ, the largest is given. An NQR line leaves out the hyperfine field of that order, which would split it.", "The remaining notes are on the crystal's structure and ground state.", "r²SCAN leaves the 4f electron of trivalent Ce at the Fermi level, which can make an insulator a metal. A partly filled 4f shell has several states in r²SCAN, and a calculation can end in one that is up to 0.1 eV per atom above the lowest.", "r²SCAN can give a metal moments that are too large, or that the real one lacks, and can choose the wrong order."], "caution": "Some of these results are doubtful; see the notes after them.", "values": {"sites": {"Ce": {"Vzz_1e21_V_per_m2": null}, "Pt": {"Vzz_1e21_V_per_m2": 9.08, "asymmetry": 0.65, "Vzz_axis": "along c"}, "Al": {"Vzz_1e21_V_per_m2": 2.52, "asymmetry": 0.2, "isotope": "27Al", "quadrupole_coupling_size_MHz": 8.95, "highest_NQR_line_MHz": 2.66}}}, "structure": {"cell": {"a": 4.223, "b": 11.124, "c": 7.067}, "sites": [["Ce", "4c", 0, 0.0572, 0.25], ["Pt", "4c", 0, 0.7824, 0.25], ["Al", "8f", 0, 0.3348, 0.0577]], "relaxed_in": "r²SCAN", "starting_structure": "a calculated one from the Materials Project"}, "ground_state": {"method": "r²SCAN", "program": "dft", "energy_above_hull_meV_per_atom": 0, "magnetic_order": "antiferromagnetic", "kind_of_order_is_decided_in_this_method": false}, "notes_on_the_results": {"notes": ["In 10²¹ V/m², Vzz comes out as −17.4 (asymmetry 0.70) at Ce. That isn't given as a value, since the f shell may be partly filled, and this calculation can't be relied on for which of its orbitals are filled.", "By Löwdin's projections in the DFT code, Pt's d orbitals hold 8.97 electrons, and dxy + dx²−y² − (dxz + dyz)/2 − dz² is +0.03, with z along the axis of Vzz. These counts move charge from anions to cations, so they compare only between sites with like neighbours, and to about 0.03 electron. A positive imbalance makes Vzz more positive, but uneven p orbitals, which aren't counted, often outweigh it.", "The gradient at Pt is what is left of large parts that cancel.", "At Al, a coarser mesh of k-points may change the gradient by up to a quarter, or by 0.04 × 10²¹ V/m² where it is small.", "The remaining notes are on the crystal's structure and ground state.", "The magnetic order is undecided, since the lowest states are too close to rank with confidence."]}, "run_times": {"this_property": ["r²SCAN single point with electric field gradients (16 atoms, 576 k-points, spin-polarised): 6.0 min on 16 vCPUs (Intel Xeon).", "r²SCAN single point with electric field gradients on a coarser k-mesh as a check (16 atoms, 280 k-points, spin-polarised): 2.3 min on 16 vCPUs (Intel Xeon).", "r²SCAN single point (16 atoms, 288 k-points, spin-polarised): 4.7 min on 16 vCPUs (AMD EPYC).", "Together these used 3.5 vCPU-hours."]}}